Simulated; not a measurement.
{"formula": "KBiSnCl6", "space_group": "P4_2nm", "property": "electric field gradients and quadrupole couplings", "method": {"name": "r²SCAN+rVV10", "program": "dft", "known_error": "In our tests on 74 crystals, 83 quadrupole couplings of various elements lay typically 10% from the measured ones, and within 25% four times in five, though small ones can be far off."}, "notes": ["The gradients are for atoms at rest. Vzz is the tensor's principal value of largest size. A coupling is the size of eQVzz/h, for the isotope's tabulated quadrupole moment Q (Stone, IAEA, INDC(NDS)-0833, 2021, and for Bi arXiv:2503.19488). A site's number counts its element's sites in the structure's order. The gradients are calculated with harder PAW data than usual, which can change the gradients at elements other than Bi by about a tenth.", "Spin–orbit coupling is left out, which can move the gradients at and beside Bi and Sn. In our tests it moved some heavy elements' by next to nothing, and Bi's in Bi₂Se₃ by over half.", "The remaining notes are on the crystal's structure and ground state.", "Without spin–orbit coupling, the gap in r²SCAN+rVV10 of a compound of Pb, Bi or Po can be far wider than the real one, as it is in PbTe and Bi₂Te₃.", "With spin–orbit coupling a gap in r²SCAN+rVV10 is usually too narrow, so it needn't be nearer the real one than the gap without."], "caution": "Some of these results are doubtful; see the notes after them.", "values": {"sites": {"K": {"Vzz_1e21_V_per_m2": 0.39, "asymmetry": 0.71, "isotope": "39K", "quadrupole_coupling_size_MHz": 0.572, "highest_NQR_line_MHz": 0.309}, "Bi": {"Vzz_1e21_V_per_m2": 6.1, "asymmetry": 0.31, "Vzz_axis": "at right angles to c", "isotope": "209Bi", "quadrupole_coupling_size_MHz": 62.2, "highest_NQR_line_MHz": 10.3}, "Sn": {"Vzz_1e21_V_per_m2": -2.33, "asymmetry": 0.03}, "Cl1": {"Vzz_1e21_V_per_m2": -7.69, "asymmetry": 0.94, "isotope": "35Cl", "quadrupole_coupling_size_MHz": 15.2, "highest_NQR_line_MHz": 8.65}, "Cl2": {"Vzz_1e21_V_per_m2": 12.6, "asymmetry": 0.42, "isotope": "35Cl", "quadrupole_coupling_size_MHz": 24.8, "highest_NQR_line_MHz": 12.8}, "Cl3": {"Vzz_1e21_V_per_m2": 12.1, "asymmetry": 0.4, "isotope": "35Cl", "quadrupole_coupling_size_MHz": 23.9, "highest_NQR_line_MHz": 12.3}}}, "structure": {"cell": {"a": 6.723, "c": 12.875}, "sites": [["K", "2a", 0, 0, 0], ["Bi", "2a", 0, 0, 0.3333], ["Sn", "2a", 0, 0, 0.6681], ["Cl", "4c", 0.1839, 0.1839, 0.4975], ["Cl", "4c", 0.203, 0.203, 0.1851], ["Cl", "4c", 0.2153, 0.2153, 0.823]], "relaxed_in": "r²SCAN+rVV10", "starting_structure": "a calculated one from the Alexandria database"}, "ground_state": {"method": "r²SCAN+rVV10", "program": "dft", "energy_above_hull_meV_per_atom": 65, "magnetic_order": "none"}, "notes_on_the_results": {"notes": ["By Löwdin's projections, Bi's p orbital along the axis of Vzz holds 0.58 electrons, and the two across it 0.61 each on average. These counts move charge from anions to cations, so they compare only between sites with like neighbours, and to about 0.03 electron. In our tests an imbalance of under 0.2 electron followed the gradient poorly.", "Where the asymmetry is near 1, Vzz's sign and axis say little."]}, "run_times": {"this_property": ["r²SCAN+rVV10 single point with electric field gradients (18 atoms, 64 k-points, 800 eV cutoff): 2.7 min on 4 vCPUs (Intel Xeon).", "r²SCAN+rVV10 single point (18 atoms, 64 k-points): 68 s on 4 vCPUs (Intel Xeon).", "Together these used 15 vCPU-minutes."]}}